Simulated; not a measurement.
{"material": "amorphous SiO₂/largely crystalline HfO₂ with an oxide layer of 75% Ta and 25% Li", "family": "dipole layers between amorphous silica and largely crystalline hafnia", "design": {"dopant": "Li", "codopant": "Ta", "share": 75}, "added_cations_1e14_per_cm2": {"Li": 1.81, "Ta": 5.44}, "method": "Learned potentials made this structure. NEP89 quenched the two films, and PET-MAD relaxed them, and then, with every mass set to 25 u, melted the middle of the stack at 5000 K, held it at 3200 K for 4.5 ps, cooled it to 1400 K in 9 ps and then to 100 K, and relaxed it. r²SCAN at 500 eV (PAW, Γ point, dipole correction) then relaxed it for up to 12 steps, towards 0.12 eV/Å. Atoms tagged 0 stayed where the potentials put them, and those tagged 2 moved as one body. The undoped stacks' and crystalline oxides' values were calculated beforehand in the DFT code, with the same PAW files. A threshold shift is the vacuum step of a blank, which is the same stack with a layer of HfO₂, less this stack's.", "check_against_measurements": "This method missed its check: for six elements, differences between mean shifts were 0.32 V off, where 0.25 was allowed and predicting no change gives 0.44. That supports a large change's direction, and not its size. The other quantities are unchecked. No measured shift was compared for Li.", "limits": "There is no silicon channel, gate metal or fixed charge, and the layer was put at the interface by hand. The potentials have no explicit long-range electrostatics. PET-MAD's energies favour large dipoles more than r²SCAN's do, so it probably exaggerates differences between layers. The slab's free faces can set its gap. The melt's height is fixed by an assumed volume for each oxide, which the added thickness mostly repeats.", "note": "This is one small glass. Its step scatters from glass to glass by 0.6 to 1.2 V, depending on the layer, so only the mean of many is a prediction. A state's shares are as the DFT code divides it among the atoms, and another division would give other shares.", "zero_of_the_shifts": "The blank only adds HfO₂ to HfO₂, which should shift nothing, yet its vacuum step lies 0.26 ± 0.05 V from that of the stack with no layer, for an unknown cause. So the zero of these shifts is unsure by about that much, and those from the blank were mostly more negative than the measured ones.", "threshold_shift_of_all_cells_V": {"mean": -0.517, "standard_error": 0.08, "cells": 126, "mean_from_the_stack_with_no_layer": -0.257}, "r2SCAN": {"vacuum_step_hafnia_less_silica_eV": 0.558, "slab_gap_eV": 3.621, "highest_filled_state_shares": {"O": 0.95, "Si": 0.0, "Hf": 0.04, "Ta": 0.01, "Li": 0.0}, "lowest_empty_state_shares": {"O": 0.38, "Si": 0.03, "Hf": 0.02, "Ta": 0.57, "Li": 0.0}, "threshold_shift_V": -1.012, "largest_force_left_eV_per_angstrom": 0.104, "dopants": {"Li": {"effective_coordination_number": 3.81, "oxygen_bond_angstrom": 1.97, "share_of_its_oxygens_on_Si": 0.38, "share_of_its_oxygens_on_Hf": 0.62}, "Ta": {"effective_coordination_number": 5.11, "oxygen_bond_angstrom": 1.952, "share_of_its_oxygens_on_Si": 0.4, "share_of_its_oxygens_on_Hf": 0.57}}, "Si_O_Si_bridges": 40, "oxygens_on_one_Si": 16, "O_O_bonds": 0}, "structure_from_the_learned_potentials": {"cell_angstrom": [10.5, 10.5, 30.0], "elements": "O O Si Si Si O O O Si O O Si O O Si O Si O Si Si O O O O O Si O Si O O O O Si O Si Si O O Si O O O O Si O O O O O O Si O O Si O O O O O O Si O Si O Si Si O O O Si Si O O O O O O O Hf O O Hf O Hf O Hf Hf O Hf O Hf Hf O O Hf O O O Hf O O O O O O Hf O O Hf O O Hf O O Hf O Hf O Hf O Hf Hf Hf O Hf O Hf O O O Hf O O O O O O O O O Hf O O Hf Ta O O Ta O O Ta O O O O O O O O Ta Ta O Li O O Li Ta O", "tags": "111000111001100110111010000111100000001000100111101011110011111010111000221111211121221112211211222122211221112111112111122122111212121122111112111111111111111111111111", "positions_angstrom": [[6.39, 10.32, 11.271], [0.517, 0.618, 10.612], [0.493, 5.771, 11.467], [5.177, 0.056, 7.209], [10.236, 8.836, 7.594], [8.065, 0.122, 8.908], [4.945, 6.045, 13.012], [2.521, 2.316, 10.701], [7.616, 1.546, 14.714], [1.141, 4.42, 7.988], [4.697, 5.555, 6.028], [3.705, 2.874, 11.699], [3.048, 0.717, 14.129], [2.021, 5.082, 5.623], [1.091, 3.98, 6.422], [1.354, 6.469, 12.712], [5.908, 9.713, 15.243], [6.965, 6.523, 7.171], [10.355, 9.564, 10.695], [4.793, 4.822, 9.808], [1.114, 6.092, 9.976], [5.476, 10.496, 8.772], [8.074, 7.014, 9.517], [4.266, 1.364, 6.809], [8.49, 2.088, 7.179], [3.159, 6.142, 6.154], [2.283, 10.496, 5.838], [6.698, 0.404, 9.754], [4.651, 1.539, 12.182], [2.54, 8.761, 13.442], [5.264, 6.231, 10.384], [9.384, 10.019, 6.799], [2.674, 8.983, 6.352], [4.204, 9.258, 6.929], [2.622, 1.268, 6.822], [8.585, 3.684, 6.835], [8.774, 4.814, 8.015], [2.877, 6.382, 7.741], [2.088, 0.898, 10.032], [6.706, 0.15, 6.602], [2.934, 7.616, 5.47], [1.292, 8.655, 7.183], [0.942, 8.692, 11.48], [8.154, 0.487, 7.33], [1.854, 2.555, 6.243], [8.914, 9.035, 11.265], [3.21, 4.68, 9.586], [0.835, 0.206, 15.606], [4.915, 3.692, 10.977], [9.471, 7.399, 7.402], [6.288, 1.383, 11.868], [7.084, 4.106, 6.244], [7.025, 7.375, 11.915], [1.557, 1.25, 14.633], [6.749, 1.943, 10.378], [4.51, 8.285, 11.696], [10.009, 3.853, 5.989], [5.543, 4.683, 8.392], [3.015, 10.343, 10.841], [9.52, 6.442, 11.552], [8.377, 7.474, 11.049], [7.216, 5.197, 14.022], [1.14, 8.075, 12.972], [2.164, 1.002, 8.382], [5.459, 6.968, 11.807], [2.068, 5.464, 8.804], [5.28, 9.722, 13.742], [7.151, 1.813, 13.128], [8.009, 2.892, 15.439], [8.352, 6.4, 8.034], [6.032, 5.204, 6.918], [10.206, 9.215, 9.175], [9.376, 3.33, 22.886], [1.87, 10.191, 22.267], [10.421, 1.785, 21.223], [4.814, 0.645, 19.974], [1.093, 6.134, 18.403], [2.361, 5.114, 20.654], [3.313, 8.591, 22.715], [6.49, 5.645, 19.383], [6.491, 1.971, 22.25], [8.81, 8.977, 18.997], [9.954, 8.674, 24.53], [5.888, 3.768, 21.584], [1.901, 1.596, 24.192], [3.082, 1.554, 22.529], [5.635, 4.272, 18.199], [4.763, 3.577, 14.908], [4.144, 1.842, 15.688], [4.13, 3.373, 22.681], [8.687, 1.412, 22.681], [0.731, 0.087, 20.603], [0.085, 8.65, 20.124], [6.811, 4.747, 23.426], [6.096, 0.024, 21.513], [7.983, 0.903, 20.624], [9.767, 7.024, 22.644], [7.213, 7.738, 24.457], [5.938, 6.611, 23.505], [2.416, 8.318, 17.265], [9.881, 10.166, 22.39], [1.505, 3.546, 22.392], [1.982, 8.642, 24.345], [5.116, 7.936, 18.716], [6.528, 5.05, 16.445], [0.627, 6.917, 24.105], [1.724, 6.806, 22.407], [10.28, 0.38, 18.744], [5.914, 7.28, 20.462], [10.447, 8.481, 13.918], [1.893, 5.022, 24.415], [8.499, 1.626, 18.885], [2.118, 3.214, 18.576], [4.763, 9.406, 16.33], [9.133, 8.889, 15.345], [4.814, 3.301, 19.878], [8.72, 5.234, 22.646], [7.801, 4.242, 21.05], [0.923, 3.521, 20.383], [9.204, 4.884, 17.273], [1.347, 6.868, 20.352], [3.024, 5.167, 22.706], [0.513, 3.379, 24.086], [4.997, 5.744, 21.672], [8.383, 8.534, 23.052], [9.896, 1.414, 24.374], [1.304, 10.026, 17.466], [10.183, 5.295, 20.714], [3.917, 5.635, 17.714], [7.38, 10.328, 23.049], [2.136, 4.853, 17.405], [9.917, 5.205, 24.426], [7.856, 10.46, 18.002], [5.397, 8.382, 22.268], [7.425, 6.879, 21.981], [2.996, 8.028, 20.776], [3.942, 6.758, 23.767], [4.308, 0.015, 22.953], [2.268, 10.496, 19.223], [7.182, 8.96, 20.436], [8.622, 4.97, 19.267], [2.439, 1.907, 20.657], [3.019, 0.847, 17.15], [0.688, 10.264, 23.979], [3.817, 9.785, 12.548], [10.04, 8.806, 17.152], [8.672, 7.027, 18.846], [3.548, 1.629, 18.991], [8.954, 6.795, 15.514], [1.968, 5.133, 15.389], [5.514, 5.298, 14.721], [9.847, 3.232, 19.143], [2.103, 2.642, 15.408], [7.33, 3.25, 18.517], [0.729, 2.054, 13.503], [4.603, 2.61, 17.482], [10.073, 4.379, 14.516], [2.983, 3.644, 12.889], [4.712, 6.843, 15.554], [4.178, 7.742, 17.143], [8.513, 4.944, 15.536], [0.544, 4.25, 11.981], [0.328, 2.384, 11.707], [6.122, 0.908, 15.397], [7.126, 8.73, 15.398], [9.916, 6.757, 17.333], [1.327, 4.032, 13.97], [8.613, 0.307, 14.768]]}, "structure_after_r2SCAN": {"cell_angstrom": [10.5, 10.5, 30.0], "elements": "O O Si Si Si O O O Si O O Si O O Si O Si O Si Si O O O O O Si O Si O O O O Si O Si Si O O Si O O O O Si O O O O O O Si O O Si O O O O O O Si O Si O Si Si O O O Si Si O O O O O O O Hf O O Hf O Hf O Hf Hf O Hf O Hf Hf O O Hf O O O Hf O O O O O O Hf O O Hf O O Hf O O Hf O Hf O Hf O Hf Hf Hf O Hf O Hf O O O Hf O O O O O O O O O Hf O O Hf Ta O O Ta O O Ta O O O O O O O O Ta Ta O Li O O Li Ta O", "tags": "111000111001100110111010000111100000001000100111101011110011111010111000221111211121221112211211222122211221112111112111122122111212121122111112111111111111111111111111", "positions_angstrom": [[6.463, 10.389, 11.263], [0.59, 0.622, 10.604], [0.548, 5.798, 11.434], [5.177, 0.056, 7.209], [10.236, 8.836, 7.594], [8.065, 0.122, 8.908], [5.011, 6.072, 12.912], [2.62, 2.345, 10.653], [7.812, 1.658, 14.582], [1.141, 4.42, 7.988], [4.697, 5.555, 6.028], [3.801, 2.923, 11.641], [3.169, 0.748, 14.02], [2.021, 5.082, 5.623], [1.091, 3.98, 6.422], [1.46, 6.491, 12.64], [6.123, 9.823, 15.154], [6.965, 6.523, 7.171], [10.442, 9.564, 10.687], [4.814, 4.89, 9.8], [1.102, 6.141, 9.921], [5.476, 10.496, 8.772], [8.126, 7.016, 9.519], [4.266, 1.364, 6.809], [8.49, 2.088, 7.179], [3.159, 6.142, 6.154], [2.283, 10.496, 5.838], [6.703, 0.43, 9.731], [4.764, 1.622, 12.152], [2.708, 8.753, 13.386], [5.313, 6.311, 10.304], [9.384, 10.019, 6.799], [2.674, 8.983, 6.352], [4.204, 9.258, 6.929], [2.622, 1.268, 6.822], [8.585, 3.684, 6.835], [8.774, 4.814, 8.015], [2.877, 6.382, 7.741], [2.157, 0.917, 10.038], [6.706, 0.15, 6.602], [2.934, 7.616, 5.47], [1.292, 8.655, 7.183], [1.077, 8.686, 11.392], [8.154, 0.487, 7.33], [1.854, 2.555, 6.243], [9.012, 9.045, 11.289], [3.222, 4.738, 9.619], [0.973, 0.283, 15.522], [5.005, 3.741, 10.918], [9.471, 7.399, 7.402], [6.389, 1.477, 11.811], [7.084, 4.106, 6.244], [7.088, 7.418, 11.882], [1.703, 1.318, 14.55], [6.781, 1.988, 10.284], [4.627, 8.362, 11.616], [10.009, 3.853, 5.989], [5.543, 4.683, 8.392], [3.115, 10.385, 10.82], [9.576, 6.453, 11.562], [8.453, 7.495, 11.048], [7.356, 5.29, 13.879], [1.302, 8.104, 12.9], [2.164, 1.002, 8.382], [5.526, 7.024, 11.74], [2.068, 5.464, 8.804], [5.443, 9.796, 13.67], [7.322, 1.938, 12.998], [8.192, 3.002, 15.307], [8.352, 6.4, 8.034], [6.032, 5.204, 6.918], [10.206, 9.215, 9.175], [9.616, 3.449, 22.734], [2.111, 10.31, 22.115], [10.648, 1.914, 21.073], [5.046, 0.768, 19.839], [1.301, 6.232, 18.269], [2.593, 5.237, 20.494], [3.553, 8.71, 22.563], [6.713, 5.732, 19.232], [6.745, 2.078, 22.063], [9.024, 9.084, 18.876], [10.195, 8.794, 24.378], [6.131, 3.88, 21.454], [2.141, 1.715, 24.04], [3.322, 1.674, 22.377], [5.855, 4.347, 18.082], [4.914, 3.656, 14.814], [4.335, 1.908, 15.587], [4.37, 3.492, 22.529], [8.928, 1.531, 22.529], [0.94, 0.207, 20.478], [0.312, 8.764, 19.979], [7.052, 4.866, 23.274], [6.332, 0.119, 21.373], [8.249, 0.97, 20.451], [10.007, 7.144, 22.492], [7.454, 7.857, 24.305], [6.178, 6.73, 23.353], [2.652, 8.413, 17.154], [10.122, 10.285, 22.238], [1.746, 3.666, 22.24], [2.222, 8.762, 24.193], [5.362, 8.025, 18.567], [6.723, 5.161, 16.31], [0.868, 7.036, 23.953], [1.965, 6.926, 22.255], [10.529, 0.497, 18.607], [6.154, 7.372, 20.318], [10.624, 8.578, 13.827], [2.134, 5.141, 24.263], [8.746, 1.733, 18.725], [2.357, 3.325, 18.432], [4.979, 9.554, 16.248], [9.343, 9.037, 15.265], [5.037, 3.422, 19.742], [8.961, 5.354, 22.494], [8.038, 4.355, 20.9], [1.158, 3.649, 20.24], [9.395, 5.0, 17.121], [1.586, 6.995, 20.212], [3.265, 5.286, 22.554], [0.753, 3.498, 23.934], [5.236, 5.861, 21.526], [8.624, 8.653, 22.9], [10.137, 1.533, 24.221], [1.522, 10.106, 17.369], [10.411, 5.411, 20.576], [4.143, 5.733, 17.542], [7.621, 10.447, 22.897], [2.354, 4.963, 17.28], [10.158, 5.324, 24.274], [8.129, 10.567, 17.804], [5.638, 8.502, 22.116], [7.664, 7.001, 21.826], [3.233, 8.153, 20.623], [4.183, 6.877, 23.615], [4.549, 0.134, 22.801], [2.506, 10.585, 19.11], [7.399, 9.066, 20.278], [8.851, 5.08, 19.13], [2.661, 2.029, 20.517], [3.184, 0.944, 17.017], [0.929, 10.383, 23.827], [3.953, 9.846, 12.521], [10.273, 8.881, 17.045], [8.875, 7.139, 18.712], [3.754, 1.714, 18.859], [9.12, 6.922, 15.364], [2.139, 5.204, 15.274], [5.674, 5.38, 14.618], [10.083, 3.348, 18.986], [2.275, 2.708, 15.296], [7.554, 3.341, 18.364], [0.868, 2.116, 13.425], [4.837, 2.659, 17.351], [10.224, 4.492, 14.387], [3.104, 3.74, 12.799], [4.948, 6.994, 15.397], [4.41, 7.844, 17.013], [8.677, 5.081, 15.405], [0.645, 4.271, 11.887], [0.333, 2.432, 11.682], [6.333, 1.015, 15.254], [7.347, 8.854, 15.306], [10.128, 6.867, 17.192], [1.474, 4.09, 13.887], [8.816, 0.423, 14.578]]}, "run_times": ["melt and quench of 2 cells with the learned potential PET-MAD, 64 runs (168 atoms): 2,199 to 11,601 s each on 4 vCPUs (AMD EPYC, Intel Xeon).", "r²SCAN relaxation, 127 runs (168 atoms): 124 to 690 s each on 16 vCPUs (AMD EPYC, Intel Xeon).", "HSE06 single point, 4 runs (168 atoms): 436 to 1,161 s each on 16 vCPUs (AMD EPYC, Intel Xeon)."]}